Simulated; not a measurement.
{"formula": "BaBi3", "space_group": "Pm-3m", "property": "thermal expansion", "method": {"name": "harmonic phonons by finite displacements in r²SCAN+rVV10", "program": "Our DFT code for the forces and phonopy 4.13 for the interpolation, with our own scripts for the force constants and sums", "known_error": "In our tests of r²SCAN, 11 of 136 crystals with a measured structure had an imaginary mode, and in 7 crystals whose lowest mode was at 20i to 73i cm⁻¹, VASP's lay within 9 cm⁻¹ of it."}, "notes": ["The electrons are smeared by 0.15 eV, which weakens any anomaly that comes from the Fermi surface.", "In a metal an imaginary mode can depend on the functional: in our test on a compound without moments, one of about 70i cm⁻¹ in r²SCAN was a real 75 in PBEsol.", "The k-points can move a metal's low modes far: in our tests a denser mesh raised one by half in one metal, and made a large imaginary one real in another.", "The vibrations are calculated without spin–orbit coupling, which can shift them with such heavy atoms.", "The remaining notes are on the crystal's structure and ground state.", "A real form can lie above another if it is made at high pressure or temperature. DFT can also misrank two forms, as r²SCAN puts rutile above anatase, and hcp Co above bcc."], "caution": "The crystal's structure or ground state is in some doubt; see the notes after the results.", "structure": {"cell": {"a": 5.108}, "sites": [["Ba", "1a", 0, 0, 0], ["Bi", "3c", 0, 0.5, 0.5]], "relaxed_in": "r²SCAN+rVV10", "starting_structure": "a calculated one from the Materials Project"}, "values": {"mean_linear_expansion_at_300_K_1e-6_per_K": null}, "ground_state": {"method": "r²SCAN+rVV10", "program": "our DFT code", "energy_above_hull_meV_per_atom": 47, "magnetic_order": "none"}, "notes_on_the_results": {"notes": ["No expansion was calculated, since the quasi-harmonic approximation needs every phonon to be real.", "There are imaginary modes at 2 of the 6 wavevectors that were calculated. The lowest calculated mode is 17i cm⁻¹ at M. It has 100% of its kinetic energy on Bi. Bi moves furthest. So the crystal, as calculated, would probably distort at 0 K, unless zero-point motion prevents it. Heat can make such a structure stable, which harmonic phonons can't show.", "The remaining notes are on the crystal's structure and ground state.", "Another structure of this formula, one built by analogy with a form of BaSb₃, in space group C2/m, lies 27 meV per atom below the crystal."]}, "run_times": {"this_property": ["Our DFT code, r²SCAN+rVV10 single point, 2 runs (4 atoms): 12 s (1,024 k-points) and 20 s (3,456 k-points) on 4 vCPUs (Intel Xeon).", "Our DFT code, r²SCAN+rVV10 single point, 16 runs: from 12 s (4 atoms, 1,024 k-points) to 3.9 min (8 atoms, 1,728 k-points) on 16 vCPUs, summing to 24 min.", "phonopy, phonon spectrum and thermal properties from given force constants (4 atoms): 1 s on 4 vCPUs (AMD EPYC).", "phonopy, phonon density of states from given force constants (4 atoms): 2 s on 4 vCPUs (AMD EPYC).", "Together these used 6.3 vCPU-hours."]}}